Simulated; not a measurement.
{"formula": "NaSbS2", "space_group": "C2/c", "property": "the gap in a hybrid whose exact exchange follows the crystal's screening at every distance", "method": {"name": "a range-separated dielectric-dependent hybrid, starting from the crystal as relaxed in r²SCAN", "program": "dft", "run_in": "DD-RSH-CAM with spin–orbit coupling", "in_general": "DD-RSH-CAM (Chen et al., 2018, Phys. Rev. Materials 2, 073803) has full exact exchange at short range, and at long range a share 1/ε∞, by r²SCAN. Elements beyond Ni bring spin–orbit coupling, except beside some lanthanides. Zero-point motion is omitted. On 37 semiconductors without O or Cu, at measured cells, its mean error was 0.16 eV, and plain HSE06's 0.22. Many oxides' gaps are 0.5 to 1 eV too wide. The DFT code gives the permittivity, the screening and the levels. Our own scripts fit the range, and find the band edges, taking levels between the k-mesh's points from a like hybrid of shorter range.", "caveats": ["It was published in P-1, but has C2/c within 0.1 Å."]}, "notes": ["The DFT code calculated the crystal as relaxed in r²SCAN, with no atom moved, and made its orbitals self-consistent in the dielectric-dependent hybrid DD-RSH-CAM. Here its share of exact exchange falls from 100% at short range to 14.6% at long range, and the rest is PBE's. The share is half way down when two electrons are 0.41 Å apart."], "caution": "Some of these results are doubtful; see the notes after them.", "values": {"band_gap_by_DD-RSH-CAM_in_eV": 1.77, "excess_of_the_least_direct_gap_over_the_band_gap_by_DD-RSH-CAM_in_eV": 0, "electronic_permittivity_by_r²SCAN": 6.84, "inverse_range_of_the_screening_in_Å⁻¹": 1.17}, "structure": {"cell": {"a": 8.285, "b": 8.328, "c": 6.863, "beta": 124.58}, "sites": [["Na", "4e", 0, 0.1343, 0.25], ["Sb", "4e", 0, 0.6015, 0.25], ["S", "8f", 0.2213, 0.4114, 0.2407]], "relaxed_in": "r²SCAN", "starting_structure": "a measured one from the Crystallography Open Database"}, "notes_on_the_results": {"notes": ["The share at long range is the inverse of the electronic permittivity, which by perturbation theory in r²SCAN is 6.84, the mean of the principal values 5.74, 5.91 and 8.88. One share is a rough description of screening that differs so much by direction.", "The inverse range, μ = 1.17 Å⁻¹, is fitted to the screening, as calculated at 794 wavevectors in the random-phase approximation on r²SCAN's bands.", "Band gap in DD-RSH-CAM, with spin–orbit coupling: 1.77 eV, direct, at the zone-boundary point k = (0, 1, 0). Without the coupling the band gap is 1.82 eV. The change that the coupling makes was found on a coarser k-mesh. Here k is in the reciprocal axes of the conventional cell."]}, "run_times": {"this_calculation": ["r²SCAN DFPT permittivity and Born charges with their ground state (8 atoms, 150 k-points, 448-point k-mesh for the density and further k-points of its own for the field's response): 2.5 min on 16 vCPUs (AMD EPYC).", "RPA@r²SCAN dielectric matrix at one q-point with its ground state (8 atoms, 4 k-points, 813 empty bands, 150 eV screening cutoff): 19 s on 16 vCPUs (AMD EPYC).", "DD-RSH-CAM single point, 2 runs (8 atoms): 43 s (36 k-points) and 2.0 min (100 k-points) on 16 vCPUs (AMD EPYC).", "DD-RSH-CAM's screened stand-in single point with band energies, 2 runs (8 atoms, bands at 5 k-points): 68 s (36 k-points) and 2.7 min (100 k-points) on 16 vCPUs (AMD EPYC).", "r²SCAN+SOC single point with band energies (8 atoms, 36 k-points, with a search for the band edges over many further k-points): 9 s on 16 vCPUs (AMD EPYC).", "DD-RSH-CAM+SOC single point (8 atoms, 36 k-points): 6.2 min on 16 vCPUs (AMD EPYC).", "DD-RSH-CAM's screened stand-in+SOC single point with band energies, 2 runs (8 atoms, 36 k-points, bands at 1 k-point): 5.2 to 6.2 min each on 16 vCPUs (AMD EPYC).", "Together these used 7.2 vCPU-hours."]}}